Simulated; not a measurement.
{"series": "A dangling bond takes a halogen from a molecule (the etchant: C₂F₆; the atom's end groups: none; the atom's bonds to the solid: 3)", "what_changes": "the surface and its site", "about": "These values are gathered from the members' own records, and the series may have further members that aren't given here. A pair of members is compared in the methods that have both. The methods disagree on it if two put it in opposite orders, each by more than any stated margin, and it's otherwise too close to tell if one is within that margin. Signs are counted likewise. A percentage is null where the mean size is within the margin. Agreement between methods doesn't show that they're right.", "quantities": [{"quantity": "the barrier from the lowest earlier minimum on the surface to the saddle, in eV", "methods_and_checks": ["Plane-wave PAW DFT on slabs in the DFT code, with no zero-point terms. A learned potential proposed the structures, r²SCAN+rVV10 converged them, and any other method is a single point on those. For five abstractions of H from silanes and germane by H or Br atoms in the gas, whose measured activation energies are 0.03 to 0.22 eV, r²SCAN+rVV10 and HSE06-D3(BJ) gave no barrier, and CCSD(T) on r²SCAN+rVV10's paths was 67% too low, so all missed our mark. RPBE has no dispersion term, so can put a state that dispersion binds, as it does a large adsorbed molecule, far too high. The methods' agreement is therefore also counted without it. A value “on a cluster” is a hybrid's on the slab, corrected to the named method on a cluster that is cut from it, and so isn't independent of that hybrid's."], "members": [{"member": "Si(100)-(2×1), with one Cl on each dimer atom; site 1; (*Si)₂(*SiCl)Si", "note": "Its own record lists a doubt.", "r²SCAN+rVV10": 0.99, "HSE06-D3(BJ)": 1.28, "rev-vdW-DF2": 0.81, "RPBE": 0.93, "ωB97M-V on a cluster": 1.38}, {"member": "Si(100)-(2×1), with one F on each dimer atom; site 1; (*Si)₂(*SiF)Si", "note": "Its own record lists a doubt.", "r²SCAN+rVV10": 1.07, "HSE06-D3(BJ)": 1.3, "rev-vdW-DF2": 0.86, "RPBE": 0.95, "ωB97M-V on a cluster": 1.4}, {"member": "Si(111), with one F on each top Si atom; site 1; (*Si)₃Si", "note": "Its own record lists a doubt.", "r²SCAN+rVV10": 1.02, "HSE06-D3(BJ)": 1.26, "rev-vdW-DF2": 0.8, "RPBE": 0.81, "ωB97M-V on a cluster": 1.37}], "agreement": {"margin": 0.03, "all methods but RPBE and ωB97M-V on a cluster": {"on_each_member's_sign": {"agree": 3, "disagree": 0}, "on_each_pair's_order": {"agree": 1, "disagree": 0, "too_close_to_tell": 2}}, "all methods": {"on_each_member's_sign": {"agree": 3, "disagree": 0}, "on_each_pair's_order": {"agree": 0, "disagree": 0, "too_close_to_tell": 3}}, "HSE06-D3(BJ) against r²SCAN+rVV10": {"on_each_member's_sign": {"agree": 3, "disagree": 0}, "on_each_pair's_order": {"agree": 1, "disagree": 0, "too_close_to_tell": 2}, "mean_difference": 0.253, "mean_absolute_difference_as_percent_of_the_mean_size": 24.7, "mean_absolute_difference_in_changes_between_members_as_percent_of_their_mean_size": 75.0}, "rev-vdW-DF2 against r²SCAN+rVV10": {"on_each_member's_sign": {"agree": 3, "disagree": 0}, "on_each_pair's_order": {"agree": 2, "disagree": 0, "too_close_to_tell": 1}, "mean_difference": -0.203, "mean_absolute_difference_as_percent_of_the_mean_size": 19.8, "mean_absolute_difference_in_changes_between_members_as_percent_of_their_mean_size": 50.0}, "RPBE against r²SCAN+rVV10": {"on_each_member's_sign": {"agree": 3, "disagree": 0}, "on_each_pair's_order": {"agree": 1, "disagree": 0, "too_close_to_tell": 2}, "mean_difference": -0.13, "mean_absolute_difference_as_percent_of_the_mean_size": 12.7, "mean_absolute_difference_in_changes_between_members_as_percent_of_their_mean_size": 187.5}, "ωB97M-V on a cluster against r²SCAN+rVV10": {"on_each_member's_sign": {"agree": 3, "disagree": 0}, "on_each_pair's_order": {"agree": 0, "disagree": 0, "too_close_to_tell": 3}, "mean_difference": 0.357, "mean_absolute_difference_as_percent_of_the_mean_size": 34.7, "mean_absolute_difference_in_changes_between_members_as_percent_of_their_mean_size": 75.0}}}, {"quantity": "the largest rise on the whole way from the reactants to the products, any desorption included, in eV", "methods_and_checks": ["Plane-wave PAW DFT on slabs in the DFT code, with no zero-point terms. A learned potential proposed the structures, r²SCAN+rVV10 converged them, and any other method is a single point on those. For five abstractions of H from silanes and germane by H or Br atoms in the gas, whose measured activation energies are 0.03 to 0.22 eV, r²SCAN+rVV10 and HSE06-D3(BJ) gave no barrier, and CCSD(T) on r²SCAN+rVV10's paths was 67% too low, so all missed our mark. RPBE has no dispersion term, so can put a state that dispersion binds, as it does a large adsorbed molecule, far too high. The methods' agreement is therefore also counted without it. A value “on a cluster” is a hybrid's on the slab, corrected to the named method on a cluster that is cut from it, and so isn't independent of that hybrid's."], "members": [{"member": "Si(100)-(2×1), with one Cl on each dimer atom; site 1; (*Si)₂(*SiCl)Si", "note": "Its own record lists a doubt.", "r²SCAN+rVV10": 0.99, "HSE06-D3(BJ)": 1.28, "rev-vdW-DF2": 0.81, "RPBE": 1.14, "ωB97M-V on a cluster": 1.38}, {"member": "Si(100)-(2×1), with one F on each dimer atom; site 1; (*Si)₂(*SiF)Si", "note": "Its own record lists a doubt.", "r²SCAN+rVV10": 1.07, "HSE06-D3(BJ)": 1.3, "rev-vdW-DF2": 0.86, "RPBE": 1.21, "ωB97M-V on a cluster": 1.4}, {"member": "Si(111), with one F on each top Si atom; site 1; (*Si)₃Si", "note": "Its own record lists a doubt.", "r²SCAN+rVV10": 1.02, "HSE06-D3(BJ)": 1.26, "rev-vdW-DF2": 0.8, "RPBE": 0.99, "ωB97M-V on a cluster": 1.37}], "agreement": {"margin": 0.03, "all methods but RPBE and ωB97M-V on a cluster": {"on_each_member's_sign": {"agree": 3, "disagree": 0}, "on_each_pair's_order": {"agree": 1, "disagree": 0, "too_close_to_tell": 2}}, "all methods": {"on_each_member's_sign": {"agree": 3, "disagree": 0}, "on_each_pair's_order": {"agree": 0, "disagree": 0, "too_close_to_tell": 3}}, "HSE06-D3(BJ) against r²SCAN+rVV10": {"on_each_member's_sign": {"agree": 3, "disagree": 0}, "on_each_pair's_order": {"agree": 1, "disagree": 0, "too_close_to_tell": 2}, "mean_difference": 0.253, "mean_absolute_difference_as_percent_of_the_mean_size": 24.7, "mean_absolute_difference_in_changes_between_members_as_percent_of_their_mean_size": 75.0}, "rev-vdW-DF2 against r²SCAN+rVV10": {"on_each_member's_sign": {"agree": 3, "disagree": 0}, "on_each_pair's_order": {"agree": 2, "disagree": 0, "too_close_to_tell": 1}, "mean_difference": -0.203, "mean_absolute_difference_as_percent_of_the_mean_size": 19.8, "mean_absolute_difference_in_changes_between_members_as_percent_of_their_mean_size": 50.0}, "RPBE against r²SCAN+rVV10": {"on_each_member's_sign": {"agree": 3, "disagree": 0}, "on_each_pair's_order": {"agree": 2, "disagree": 0, "too_close_to_tell": 1}, "mean_difference": 0.0867, "mean_absolute_difference_as_percent_of_the_mean_size": 10.4, "mean_absolute_difference_in_changes_between_members_as_percent_of_their_mean_size": 225.0}, "ωB97M-V on a cluster against r²SCAN+rVV10": {"on_each_member's_sign": {"agree": 3, "disagree": 0}, "on_each_pair's_order": {"agree": 0, "disagree": 0, "too_close_to_tell": 3}, "mean_difference": 0.357, "mean_absolute_difference_as_percent_of_the_mean_size": 34.7, "mean_absolute_difference_in_changes_between_members_as_percent_of_their_mean_size": 75.0}}}, {"quantity": "the saddle's energy from the gas, in eV", "methods_and_checks": ["Plane-wave PAW DFT on slabs in the DFT code, with no zero-point terms. A learned potential proposed the structures, r²SCAN+rVV10 converged them, and any other method is a single point on those. For five abstractions of H from silanes and germane by H or Br atoms in the gas, whose measured activation energies are 0.03 to 0.22 eV, r²SCAN+rVV10 and HSE06-D3(BJ) gave no barrier, and CCSD(T) on r²SCAN+rVV10's paths was 67% too low, so all missed our mark. RPBE has no dispersion term, so can put a state that dispersion binds, as it does a large adsorbed molecule, far too high. The methods' agreement is therefore also counted without it. A value “on a cluster” is a hybrid's on the slab, corrected to the named method on a cluster that is cut from it, and so isn't independent of that hybrid's."], "members": [{"member": "Si(100)-(2×1), with one Cl on each dimer atom; site 1; (*Si)₂(*SiCl)Si", "note": "Its own record lists a doubt.", "r²SCAN+rVV10": 0.75, "HSE06-D3(BJ)": 1.09, "rev-vdW-DF2": 0.62, "RPBE": 1.14, "ωB97M-V on a cluster": 1.2}, {"member": "Si(100)-(2×1), with one F on each dimer atom; site 1; (*Si)₂(*SiF)Si", "note": "Its own record lists a doubt.", "r²SCAN+rVV10": 0.73, "HSE06-D3(BJ)": 1.09, "rev-vdW-DF2": 0.63, "RPBE": 1.21, "ωB97M-V on a cluster": 1.19}, {"member": "Si(111), with one F on each top Si atom; site 1; (*Si)₃Si", "note": "Its own record lists a doubt.", "r²SCAN+rVV10": 0.75, "HSE06-D3(BJ)": 1.06, "rev-vdW-DF2": 0.6, "RPBE": 0.99, "ωB97M-V on a cluster": 1.17}], "agreement": {"margin": 0.03, "all methods but RPBE and ωB97M-V on a cluster": {"on_each_member's_sign": {"agree": 3, "disagree": 0}, "on_each_pair's_order": {"agree": 0, "disagree": 0, "too_close_to_tell": 3}}, "all methods": {"on_each_member's_sign": {"agree": 3, "disagree": 0}, "on_each_pair's_order": {"agree": 0, "disagree": 0, "too_close_to_tell": 3}}, "HSE06-D3(BJ) against r²SCAN+rVV10": {"on_each_member's_sign": {"agree": 3, "disagree": 0}, "on_each_pair's_order": {"agree": 0, "disagree": 0, "too_close_to_tell": 3}, "mean_difference": 0.337, "mean_absolute_difference_as_percent_of_the_mean_size": 45.3, "mean_absolute_difference_in_changes_between_members_as_percent_of_their_mean_size": null}, "rev-vdW-DF2 against r²SCAN+rVV10": {"on_each_member's_sign": {"agree": 3, "disagree": 0}, "on_each_pair's_order": {"agree": 0, "disagree": 0, "too_close_to_tell": 3}, "mean_difference": -0.127, "mean_absolute_difference_as_percent_of_the_mean_size": 17.0, "mean_absolute_difference_in_changes_between_members_as_percent_of_their_mean_size": null}, "RPBE against r²SCAN+rVV10": {"on_each_member's_sign": {"agree": 3, "disagree": 0}, "on_each_pair's_order": {"agree": 0, "disagree": 0, "too_close_to_tell": 3}, "mean_difference": 0.37, "mean_absolute_difference_as_percent_of_the_mean_size": 49.8, "mean_absolute_difference_in_changes_between_members_as_percent_of_their_mean_size": null}, "ωB97M-V on a cluster against r²SCAN+rVV10": {"on_each_member's_sign": {"agree": 3, "disagree": 0}, "on_each_pair's_order": {"agree": 0, "disagree": 0, "too_close_to_tell": 3}, "mean_difference": 0.443, "mean_absolute_difference_as_percent_of_the_mean_size": 59.6, "mean_absolute_difference_in_changes_between_members_as_percent_of_their_mean_size": null}}}, {"quantity": "the adsorption energy, in eV", "methods_and_checks": ["Plane-wave PAW DFT on slabs in the DFT code, with no zero-point terms. A learned potential proposed the structures, r²SCAN+rVV10 converged them, and any other method is a single point on those. For five abstractions of H from silanes and germane by H or Br atoms in the gas, whose measured activation energies are 0.03 to 0.22 eV, r²SCAN+rVV10 and HSE06-D3(BJ) gave no barrier, and CCSD(T) on r²SCAN+rVV10's paths was 67% too low, so all missed our mark. RPBE has no dispersion term, so can put a state that dispersion binds, as it does a large adsorbed molecule, far too high. The methods' agreement is therefore also counted without it. A value “on a cluster” is a hybrid's on the slab, corrected to the named method on a cluster that is cut from it, and so isn't independent of that hybrid's."], "members": [{"member": "Si(100)-(2×1), with one Cl on each dimer atom; site 1; (*Si)₂(*SiCl)Si", "note": "Its own record lists a doubt.", "r²SCAN+rVV10": -0.25, "CCSD(T) on a cluster": -0.17, "HSE06-D3(BJ)": -0.19, "rev-vdW-DF2": -0.2, "RPBE": 0.21, "ωB97M-V on a cluster": -0.18}, {"member": "Si(100)-(2×1), with one F on each dimer atom; site 1; (*Si)₂(*SiF)Si", "note": "Its own record lists a doubt.", "r²SCAN+rVV10": -0.34, "CCSD(T) on a cluster": -0.2, "HSE06-D3(BJ)": -0.21, "rev-vdW-DF2": -0.24, "RPBE": 0.26, "ωB97M-V on a cluster": -0.21}, {"member": "Si(111), with one F on each top Si atom; site 1; (*Si)₃Si", "note": "Its own record lists a doubt.", "r²SCAN+rVV10": -0.26, "CCSD(T) on a cluster": -0.18, "HSE06-D3(BJ)": -0.2, "rev-vdW-DF2": -0.2, "RPBE": 0.18, "ωB97M-V on a cluster": -0.2}], "agreement": {"margin": 0.03, "all methods but CCSD(T) on a cluster and RPBE and ωB97M-V on a cluster": {"on_each_member's_sign": {"agree": 3, "disagree": 0}, "on_each_pair's_order": {"agree": 0, "disagree": 0, "too_close_to_tell": 3}}, "all methods": {"on_each_member's_sign": {"agree": 0, "disagree": 3}, "on_each_pair's_order": {"agree": 0, "disagree": 2, "too_close_to_tell": 1}}, "HSE06-D3(BJ) against r²SCAN+rVV10": {"on_each_member's_sign": {"agree": 3, "disagree": 0}, "on_each_pair's_order": {"agree": 0, "disagree": 0, "too_close_to_tell": 3}, "mean_difference": 0.0833, "mean_absolute_difference_as_percent_of_the_mean_size": 29.4, "mean_absolute_difference_in_changes_between_members_as_percent_of_their_mean_size": 77.8}, "rev-vdW-DF2 against r²SCAN+rVV10": {"on_each_member's_sign": {"agree": 3, "disagree": 0}, "on_each_pair's_order": {"agree": 2, "disagree": 0, "too_close_to_tell": 1}, "mean_difference": 0.07, "mean_absolute_difference_as_percent_of_the_mean_size": 24.7, "mean_absolute_difference_in_changes_between_members_as_percent_of_their_mean_size": 55.6}, "CCSD(T) on a cluster against r²SCAN+rVV10": {"on_each_member's_sign": {"agree": 3, "disagree": 0}, "on_each_pair's_order": {"agree": 0, "disagree": 0, "too_close_to_tell": 3}, "mean_difference": 0.1, "mean_absolute_difference_as_percent_of_the_mean_size": 35.3, "mean_absolute_difference_in_changes_between_members_as_percent_of_their_mean_size": 66.7}, "RPBE against r²SCAN+rVV10": {"on_each_member's_sign": {"agree": 0, "disagree": 3}, "on_each_pair's_order": {"agree": 0, "disagree": 2, "too_close_to_tell": 1}, "mean_difference": 0.5, "mean_absolute_difference_as_percent_of_the_mean_size": 176.5, "mean_absolute_difference_in_changes_between_members_as_percent_of_their_mean_size": 177.8}, "ωB97M-V on a cluster against r²SCAN+rVV10": {"on_each_member's_sign": {"agree": 3, "disagree": 0}, "on_each_pair's_order": {"agree": 0, "disagree": 0, "too_close_to_tell": 3}, "mean_difference": 0.0867, "mean_absolute_difference_as_percent_of_the_mean_size": 30.6, "mean_absolute_difference_in_changes_between_members_as_percent_of_their_mean_size": 77.8}}}, {"quantity": "the reaction energy, in eV", "methods_and_checks": ["Plane-wave PAW DFT on slabs in the DFT code, with no zero-point terms. A learned potential proposed the structures, r²SCAN+rVV10 converged them, and any other method is a single point on those. For five abstractions of H from silanes and germane by H or Br atoms in the gas, whose measured activation energies are 0.03 to 0.22 eV, r²SCAN+rVV10 and HSE06-D3(BJ) gave no barrier, and CCSD(T) on r²SCAN+rVV10's paths was 67% too low, so all missed our mark. RPBE has no dispersion term, so can put a state that dispersion binds, as it does a large adsorbed molecule, far too high. The methods' agreement is therefore also counted without it. A value “on a cluster” is a hybrid's on the slab, corrected to the named method on a cluster that is cut from it, and so isn't independent of that hybrid's."], "members": [{"member": "Si(100)-(2×1), with one Cl on each dimer atom; site 1; (*Si)₂(*SiCl)Si", "note": "Its own record lists a doubt.", "r²SCAN+rVV10": -0.43, "CCSD(T) on a cluster": -0.34, "HSE06-D3(BJ)": -0.3, "rev-vdW-DF2": -0.37, "RPBE": -0.41, "ωB97M-V on a cluster": -0.36}, {"member": "Si(100)-(2×1), with one F on each dimer atom; site 1; (*Si)₂(*SiF)Si", "note": "Its own record lists a doubt.", "r²SCAN+rVV10": -0.38, "CCSD(T) on a cluster": -0.31, "HSE06-D3(BJ)": -0.27, "rev-vdW-DF2": -0.33, "RPBE": -0.38, "ωB97M-V on a cluster": -0.33}, {"member": "Si(111), with one F on each top Si atom; site 1; (*Si)₃Si", "note": "Its own record lists a doubt.", "r²SCAN+rVV10": -0.4, "CCSD(T) on a cluster": -0.31, "HSE06-D3(BJ)": -0.26, "rev-vdW-DF2": -0.35, "RPBE": -0.38, "ωB97M-V on a cluster": -0.32}], "agreement": {"margin": 0.03, "all methods but CCSD(T) on a cluster and RPBE and ωB97M-V on a cluster": {"on_each_member's_sign": {"agree": 3, "disagree": 0}, "on_each_pair's_order": {"agree": 0, "disagree": 0, "too_close_to_tell": 3}}, "all methods": {"on_each_member's_sign": {"agree": 3, "disagree": 0}, "on_each_pair's_order": {"agree": 0, "disagree": 0, "too_close_to_tell": 3}}, "HSE06-D3(BJ) against r²SCAN+rVV10": {"on_each_member's_sign": {"agree": 3, "disagree": 0}, "on_each_pair's_order": {"agree": 0, "disagree": 0, "too_close_to_tell": 3}, "mean_difference": 0.127, "mean_absolute_difference_as_percent_of_the_mean_size": 31.4, "mean_absolute_difference_in_changes_between_members_as_percent_of_their_mean_size": 60.0}, "rev-vdW-DF2 against r²SCAN+rVV10": {"on_each_member's_sign": {"agree": 3, "disagree": 0}, "on_each_pair's_order": {"agree": 1, "disagree": 0, "too_close_to_tell": 2}, "mean_difference": 0.0533, "mean_absolute_difference_as_percent_of_the_mean_size": 13.2, "mean_absolute_difference_in_changes_between_members_as_percent_of_their_mean_size": 20.0}, "CCSD(T) on a cluster against r²SCAN+rVV10": {"on_each_member's_sign": {"agree": 3, "disagree": 0}, "on_each_pair's_order": {"agree": 0, "disagree": 0, "too_close_to_tell": 3}, "mean_difference": 0.0833, "mean_absolute_difference_as_percent_of_the_mean_size": 20.7, "mean_absolute_difference_in_changes_between_members_as_percent_of_their_mean_size": 40.0}, "RPBE against r²SCAN+rVV10": {"on_each_member's_sign": {"agree": 3, "disagree": 0}, "on_each_pair's_order": {"agree": 0, "disagree": 0, "too_close_to_tell": 3}, "mean_difference": 0.0133, "mean_absolute_difference_as_percent_of_the_mean_size": 3.3, "mean_absolute_difference_in_changes_between_members_as_percent_of_their_mean_size": 40.0}, "ωB97M-V on a cluster against r²SCAN+rVV10": {"on_each_member's_sign": {"agree": 3, "disagree": 0}, "on_each_pair's_order": {"agree": 0, "disagree": 0, "too_close_to_tell": 3}, "mean_difference": 0.0667, "mean_absolute_difference_as_percent_of_the_mean_size": 16.5, "mean_absolute_difference_in_changes_between_members_as_percent_of_their_mean_size": 60.0}}}]}